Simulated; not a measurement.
{"formula": "Bi4Ge3O12", "space_group": "I-43d", "property": "the band gap in LAK, TASK, mTASK or HLE17, semilocal stand-ins for a hybrid", "method": {"name": "a meta-GGA made for gaps, starting from the crystal as relaxed in r²SCAN", "program": "VASP 6.6.1", "settings": {"functional": "LAK"}, "run_in": "LAK", "in_general": "Each meta-GGA is self-consistent on the ground state's structure and magnetic order, without spin–orbit coupling. Against measured gaps, our mean signed errors for s–p semiconductors and for insulators over 4.5 eV were: TASK +0.1 and −0.5 eV, mTASK +0.4 and +0.5, LAK −0.2 and −2.4, HLE17 −0.3 and −1.7, and r²SCAN −0.6 and −2.5. All were low for oxides with empty d shells, and TASK averaged −0.7 in oxides and fluorides. VASP gives the levels, and our own scripts find the band edges. Any check in GPAW calls Libxc through a wrapper of our own for LAK and HLE17, and makes some of its PAW files afresh."}, "structure": {"cell": {"a": 10.543}, "sites": [["Bi", "16c", 0.0865, 0.0865, 0.0865], ["Ge", "12a", 0.375, 0, 0.25], ["O", "48e", 0.0383, 0.1238, 0.6804]], "relaxed_in": "r²SCAN", "starting_structure": "a measured one from the Crystallography Open Database"}, "values": {"band_gap_in_LAK_in_eV": 4.3, "excess_of_the_least_direct_gap_over_the_band_gap_in_LAK_in_eV": 0.04}, "notes_on_the_results": {"notes": ["Band gap in LAK, by VASP, on the structure that r²SCAN gave: 4.30 eV, indirect, from H to a point near k = (0.6, 0, 0). At their nearest, the two edges' k-points lie 0.24 Å⁻¹ apart. The least direct gap is 4.35 eV, at a point near k = (0.8, 0, 0). Here k is in the reciprocal axes of the conventional cell.", "Band gap in r²SCAN itself, by our DFT code in the ground state: 4.18 eV, indirect, from H to a point near k = (0.73, 0.07, 0)."]}, "run_times": {"this_calculation": ["VASP, LAK ground state and band-edge search (38 atoms, 3×3×3 k-mesh): 29 min on 16 vCPUs (AMD EPYC)."]}}